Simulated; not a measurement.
{"formula": "C22H30MnN12O8", "space_group": "P-1", "property": "orbital make-up of the electronic states", "method": {"name": "r²SCAN+rVV10, with Löwdin's projections of the states", "program": "our DFT code", "known_error": "In our tests on 61 crystals, our DFT code and VASP agreed within 0.05 eV on a centre and 1 point on a share nine times in ten, but another choice of orbitals often changes a share by 10 to 60% of itself, and typically moves a centre by 0.1 eV, or by 0.3 for an early metal's d and 0.7 for a metal's p."}, "notes": ["Our DFT code projects the states on free atoms' orbitals, made orthogonal by Löwdin's method, and our own script averages over energy, so counts and shares are approximate.", "A shell's centre is the mean energy of the middle 80% of its filled states, over all its element's atoms, and its marks are the means around their 10% and 90% points. Its count includes its share of the bonds, so a formally empty shell has one too.", "What a shell has below the lowest energy that is counted, as in the 2s bands of N, O and F, is left out, so its count can be short.", "Energies are from the valence-band top, and states are counted down to −12 eV. A shell may have gaps between its marks, so its centre is a mean and needn't be a level. Weight in a distant band can pull a mark far out, and the centre too.", "The shares of the highest filled and the lowest empty state are means over any states that are degenerate with them. Those within 0.3 eV can differ, since a flatter band nearby can outweigh that state.", "The rest of the states lies in shells that aren't named, such as most elements' outer s, or in no orbital, as between the atoms. Most metals' empty p shells aren't projected on, so their neighbours' counts and shares take in part of that weight.", "The remaining notes are on the crystal's structure and ground state.", "Without a U, the gap in r²SCAN+rVV10 of a compound with moments on an open d shell can be several times too narrow.", "r²SCAN+rVV10 can choose the wrong magnetic order, or give one to a crystal that really has none."], "caution": "The crystal's structure or ground state is in some doubt; see the notes after the results.", "structure": {"cell": {"a": 8.341, "b": 8.873, "c": 9.618, "alpha": 83.92, "beta": 85.41, "gamma": 68.37}, "sites": [["Mn", "1a", 0, 0, 0], ["C", "2i", 0.0587, 0.3573, 0.6355], ["C", "2i", 0.1435, 0.628, 0.9563], ["C", "2i", 0.1903, 0.1997, 0.4332], ["C", "2i", 0.2304, 0.4618, 0.9793], ["C", "2i", 0.287, 0.6805, 0.1287], ["C", "2i", 0.3352, 0.735, 0.4911], ["C", "2i", 0.3508, 0.4049, 0.0824], ["C", "2i", 0.3573, 0.3133, 0.5702], ["C", "2i", 0.3485, 0.1294, 0.3549], ["C", "2i", 0.3797, 0.5161, 0.1587], ["C", "2i", 0.5027, 0.8478, 0.6157], ["O", "2i", 0.031, 0.9898, 0.7709], ["O", "2i", 0.0514, 0.1872, 0.414], ["O", "2i", 0.2162, 0.0774, 0.0069], ["O", "2i", 0.3555, 0.3937, 0.666], ["N", "2i", 0.1701, 0.7362, 0.0297], ["N", "2i", 0.207, 0.2888, 0.5393], ["N", "2i", 0.3747, 0.9287, 0.7029], ["N", "2i", 0.3894, 0.0328, 0.2474], ["N", "2i", 0.4457, 1, 0.7851], ["N", "2i", 0.4965, 0.7555, 0.5135], ["H", "2i", 0.0137, 0.0681, 0.2879], ["H", "2i", 0.0539, 0.6487, 0.4094], ["H", "2i", 0.0425, 0.4821, 0.6501], ["H", "2i", 0.0485, 0.6778, 0.8766], ["H", "2i", 0.0796, 0.2856, 0.7365], ["H", "2i", 0.1532, 0.9647, 0.738], ["H", "2i", 0.2067, 0.379, 0.9162], ["H", "2i", 0.2422, 0.8476, 0.4443], ["H", "2i", 0.2749, 0.053, 0.0964], ["H", "2i", 0.308, 0.0569, 0.9313], ["H", "2i", 0.3073, 0.7717, 0.1845], ["H", "2i", 0.2814, 0.7011, 0.591], ["H", "2i", 0.3635, 0.6387, 0.4218], ["H", "2i", 0.4243, 0.2759, 0.0997], ["H", "2i", 0.4768, 0.4788, 0.2365]], "relaxed_in": "r²SCAN+rVV10", "starting_structure": "a measured one from the Crystallography Open Database"}, "values": {"filled_shells": {"Mn 3d": {"electrons_per_atom": 5.2, "centre_eV": -1.81, "lower_mark_eV": -4.9, "upper_mark_eV": -0.1}, "C 2p": {"electrons_per_atom": 2.4, "centre_eV": -6.45, "lower_mark_eV": -9.9, "upper_mark_eV": -2.9}, "O 2p": {"electrons_per_atom": 4.8, "centre_eV": -5.35, "lower_mark_eV": -9.1, "upper_mark_eV": -2.8}, "N 2p": {"electrons_per_atom": 3.0, "centre_eV": -5.58, "lower_mark_eV": -9.8, "upper_mark_eV": -2.7}, "H 1s": {"electrons_per_atom": 0.5, "centre_eV": -7.11, "lower_mark_eV": -9.6, "upper_mark_eV": -4.5}}, "shares_within_0.3_eV_of_the_valence_band_top_percent": {"Mn 3d": 63, "N 2p": 16, "O 2p": 8, "C 2p": 3, "H 1s": 2, "the rest": 8}, "shares_within_0.3_eV_of_the_conduction_band_bottom_percent": {"C 2p": 45, "N 2p": 40, "O 2p": 9, "Mn 3d": 1, "H 1s": 1, "the rest": 4}, "shares_of_the_highest_filled_state_percent": {"Mn 3d": 63, "N 2p": 16, "O 2p": 9, "C 2p": 3, "H 1s": 2, "the rest": 8}, "shares_of_the_lowest_empty_state_percent": {"C 2p": 53, "N 2p": 32, "O 2p": 5, "Mn 3d": 5, "H 1s": 1, "the rest": 4}, "other_spins_edge_below_the_valence_band_top_eV": 1.72, "other_spins_edge_above_the_conduction_band_bottom_eV": 0.01, "top_and_bottom_have_opposite_spins": true}, "ground_state": {"method": "r²SCAN+rVV10", "program": "our DFT code", "energy_above_hull_meV_per_atom": 190, "magnetic_order": "ferromagnetic", "kind_of_order_is_decided_in_this_method": false}, "notes_on_the_results": {"notes": ["The remaining notes are on the crystal's structure and ground state.", "Its volume ends 8% smaller and its cell's c ends 6% shorter than in the measured structure from which it began. The calculation leaves out thermal and zero-point expansion.", "The magnetic order is undecided, since the lowest states are too close to rank with confidence. The spins lie 8.3 Å or more apart and hardly couple, so they would be paramagnetic at all but the lowest temperatures."]}, "run_times": {"this_property": ["Our DFT code, r²SCAN+rVV10 single point with density of states (73 atoms, 36 k-points, 294-point k-mesh for the density of states, spin-polarised): 6.1 min on 16 vCPUs (Intel Xeon)."]}}